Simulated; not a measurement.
{"material": "amorphous SiO₂/largely crystalline HfO₂ with an oxide layer of 75% Al and 25% Ce", "family": "dipole layers between amorphous silica and largely crystalline hafnia", "design": {"dopant": "Al", "codopant": "Ce", "share": 25}, "added_cations_1e14_per_cm2": {"Al": 5.44, "Ce": 1.81}, "method": "Learned potentials made this structure. NEP89 quenched the two films, and PET-MAD relaxed them, and then, with every mass set to 25 u, melted the middle of the stack at 5000 K, held it at 3200 K for 4.5 ps, cooled it to 1400 K in 9 ps and then to 100 K, and relaxed it. r²SCAN at 500 eV (PAW, Γ point, dipole correction) then relaxed it for up to 12 steps, towards 0.12 eV/Å. Atoms tagged 0 stayed where the potentials put them, and those tagged 2 moved as one body. The undoped stacks' and crystalline oxides' values were calculated beforehand in the DFT code, with the same PAW files. A threshold shift is the vacuum step of a blank, which is the same stack with a layer of HfO₂, less this stack's.", "check_against_measurements": "This method missed its check: for six elements, differences between mean shifts were 0.32 V off, where 0.25 was allowed and predicting no change gives 0.44. That supports a large change's direction, and not its size. The other quantities are unchecked. Measured with Al alone, in other stacks: +40 mV for each 10¹⁴/cm² (Suarez-Segovia et al., IEEE Electron Device Letters), and +0.12 V for 0.56 nm of its oxide (Zheng et al., IEEE Transactions on Electron Devices, 2022). No measured shift was compared for Ce.", "limits": "There is no silicon channel, gate metal or fixed charge, and the layer was put at the interface by hand. The potentials have no explicit long-range electrostatics. PET-MAD's energies favour large dipoles more than r²SCAN's do, so it probably exaggerates differences between layers. The slab's free faces can set its gap. The melt's height is fixed by an assumed volume for each oxide, which the added thickness mostly repeats.", "note": "This is one small glass. Its step scatters from glass to glass by 0.6 to 1.2 V, depending on the layer, so only the mean of many is a prediction. A state's shares are as the DFT code divides it among the atoms, and another division would give other shares.", "zero_of_the_shifts": "The blank only adds HfO₂ to HfO₂, which should shift nothing, yet its vacuum step lies 0.26 ± 0.05 V from that of the stack with no layer, for an unknown cause. So the zero of these shifts is unsure by about that much, and those from the blank were mostly more negative than the measured ones. This layer's mean shift is negative from the blank and positive from the stack with no layer, so the calculation doesn't show which way it moves a threshold.", "threshold_shift_of_all_cells_V": {"mean": -0.021, "standard_error": 0.073, "cells": 122, "mean_from_the_stack_with_no_layer": 0.248}, "r2SCAN": {"vacuum_step_hafnia_less_silica_eV": -2.047, "slab_gap_eV": 1.959, "highest_filled_state_shares": {"O": 0.93, "Si": 0.02, "Hf": 0.02, "Al": 0.0, "Ce": 0.03}, "lowest_empty_state_shares": {"O": 0.04, "Si": 0.0, "Hf": 0.0, "Al": 0.0, "Ce": 0.96}, "threshold_shift_V": 0.372, "largest_force_left_eV_per_angstrom": 0.088, "dopants": {"Al": {"effective_coordination_number": 4.11, "oxygen_bond_angstrom": 1.785, "share_of_its_oxygens_on_Si": 0.2, "share_of_its_oxygens_on_Hf": 0.8}, "Ce": {"effective_coordination_number": 3.55, "oxygen_bond_angstrom": 2.147, "share_of_its_oxygens_on_Si": 0.75, "share_of_its_oxygens_on_Hf": 0.38}}, "Si_O_Si_bridges": 40, "oxygens_on_one_Si": 16, "O_O_bonds": 0}, "structure_from_the_learned_potentials": {"cell_angstrom": [10.5, 10.5, 29.0], "elements": "O O O Si O O O Si Si Si O O O O Si O O O O O O O O O O Si Si O O O Si Si O Si O O Si O O O Si Si Si O Si O O Si O O O O O O O O Si O Si O O Si Si O Si O Si Si O Si O O O Hf O O Hf O O Hf O O O Hf O O Hf Hf Hf O O Hf Hf O O O Hf Hf O O O O O O O Hf O Hf Hf Hf O O O O O O O Hf O O Hf O O Hf O Hf O O O Hf Hf O Hf O O O O O O O O Hf Hf O Al Al O Ce O O Al Al O O O O O O O Al Al O O Ce O", "tags": "100111011010110110000010100110101110001000001010011100100010110000110111221221111112122221112211212222122111121212221111221121111111212112222121111111111111111111111", "positions_angstrom": [[7.893, 10.207, 12.118], [8.244, 7.063, 5.227], [1.873, 1.411, 7.046], [2.478, 5.028, 14.118], [5.766, 3.622, 13.193], [2.39, 6.457, 10.292], [1.326, 9.439, 7.316], [7.938, 6.296, 10.919], [9.819, 2.604, 9.698], [7.905, 9.722, 8.523], [7.229, 5.04, 11.68], [9.821, 8.393, 6.506], [4.17, 0.743, 13.656], [1.48, 2.116, 13.115], [4.308, 3.884, 6.436], [0.388, 3.063, 10.803], [5.522, 3.389, 10.425], [9.495, 9.501, 8.852], [7.973, 9.884, 5.312], [5.726, 4.216, 5.712], [7.394, 2.097, 5.58], [3.8, 10.243, 7.541], [9.429, 1.131, 16.762], [7.485, 3.846, 7.629], [7.552, 6.076, 9.343], [7.238, 3.66, 6.016], [0.405, 1.994, 6.796], [7.648, 3.062, 15.727], [9.511, 6.106, 11.169], [1.698, 5.361, 7.782], [4.478, 9.67, 13.434], [2.68, 9.256, 8.163], [3.016, 3.957, 10.237], [0.134, 1.619, 13.832], [8.853, 1.424, 10.288], [7.784, 0.582, 7.642], [1.443, 4.853, 6.252], [3.001, 4.612, 5.741], [2.165, 5.124, 12.461], [8.394, 4.509, 5.238], [8.338, 4.94, 8.487], [3.43, 1.327, 7.436], [1.965, 6.646, 8.722], [0.536, 7.417, 8.779], [6.844, 9.232, 11.37], [4.382, 4.26, 8.04], [9.03, 4.011, 9.569], [0.031, 8.687, 7.908], [7.431, 8.528, 7.484], [2.356, 9.479, 9.763], [10.495, 10.22, 11.539], [5.405, 9.424, 12.098], [0.649, 3.451, 6.159], [0.347, 5.81, 5.449], [6.916, 9.673, 9.795], [4.195, 2.248, 6.349], [9.213, 5.822, 5.764], [9.158, 5.789, 7.391], [5.788, 4.332, 11.761], [9.852, 1.128, 5.916], [0.938, 5.226, 14.538], [9.141, 2.66, 16.176], [8.248, 0.815, 6.088], [3.086, 7.684, 8.103], [8.273, 8.459, 6.069], [10.147, 2.132, 8.191], [3.094, 5.259, 11.16], [4.255, 3.355, 9.395], [3.798, 1.894, 8.908], [9.154, 0.599, 11.653], [0.379, 7.617, 12.947], [4.621, 5.505, 11.623], [9.21, 1.014, 21.497], [5.286, 9.85, 22.198], [6.809, 9.873, 16.875], [4.012, 2.708, 23.395], [5.486, 6.171, 21.885], [0.419, 2.568, 19.936], [9.592, 7.897, 21.101], [1.693, 4.335, 19.54], [4.052, 1.081, 18.063], [4.743, 7.862, 17.202], [1.407, 1.158, 17.865], [2.906, 7.733, 23.142], [10.195, 9.222, 17.424], [1.118, 4.384, 21.702], [5.38, 2.638, 21.855], [7.84, 0.971, 23.033], [0.448, 6.38, 21.685], [8.411, 8.004, 15.053], [3.073, 9.783, 16.419], [4.939, 9.863, 17.736], [2.666, 4.386, 23.004], [3.467, 9.688, 23.59], [8.843, 3.754, 21.18], [7.294, 6.83, 20.852], [0.047, 2.582, 21.962], [2.594, 0.741, 19.539], [6.085, 8.119, 22.687], [6.934, 5.958, 23.382], [3.872, 4.291, 21.359], [6.4, 4.356, 21.478], [9.645, 3.583, 17.416], [8.8, 9.492, 22.995], [1.211, 8.328, 22.232], [6.017, 4.039, 15.157], [7.583, 7.749, 17.856], [1.18, 10.434, 16.184], [9.996, 1.185, 18.74], [8.061, 7.592, 22.556], [5.888, 2.489, 19.816], [9.208, 2.641, 23.515], [10.015, 6.417, 16.799], [1.535, 2.716, 23.567], [1.636, 6.142, 23.446], [1.19, 0.725, 22.027], [0.708, 10.274, 19.742], [3.477, 7.374, 19.273], [8.491, 10.215, 19.251], [3.404, 6.196, 14.697], [10.297, 9.821, 21.433], [3.939, 7.761, 21.483], [9.011, 5.389, 13.784], [7.444, 3.728, 19.709], [6.223, 0.028, 23.773], [6.656, 7.834, 15.854], [3.361, 9.36, 19.245], [2.928, 2.72, 19.41], [0.321, 0.142, 14.43], [3.256, 7.922, 15.65], [3.13, 2.735, 17.198], [2.252, 7.292, 17.656], [7.972, 4.284, 22.88], [5.235, 6.394, 19.565], [6.503, 0.909, 21.468], [10.388, 5.398, 19.495], [4.855, 3.401, 16.581], [6.733, 2.723, 23.363], [9.364, 6.017, 22.892], [3.889, 0.911, 21.519], [4.091, 5.999, 23.404], [10.032, 6.875, 14.622], [2.765, 1.107, 23.166], [2.148, 6.271, 20.27], [9.518, 5.234, 17.978], [8.367, 9.347, 17.71], [8.141, 2.055, 19.037], [10.176, 4.431, 12.405], [7.307, 7.684, 11.456], [7.742, 5.268, 18.495], [6.99, 0.787, 19.672], [6.93, 6.752, 19.122], [1.15, 8.199, 15.563], [9.376, 1.752, 12.793], [3.053, 8.855, 13.399], [2.073, 4.371, 17.633], [2.327, 1.648, 15.652], [3.33, 3.675, 14.344], [6.317, 5.931, 15.529], [0.614, 7.694, 17.212], [2.968, 1.971, 14.036], [5.155, 8.811, 14.724], [5.836, 9.945, 19.562], [1.466, 8.749, 11.666], [10.158, 2.754, 14.908]]}, "structure_after_r2SCAN": {"cell_angstrom": [10.5, 10.5, 29.0], "elements": "O O O Si O O O Si Si Si O O O O Si O O O O O O O O O O Si Si O O O Si Si O Si O O Si O O O Si Si Si O Si O O Si O O O O O O O O Si O Si O O Si Si O Si O Si Si O Si O O O Hf O O Hf O O Hf O O O Hf O O Hf Hf Hf O O Hf Hf O O O Hf Hf O O O O O O O Hf O Hf Hf Hf O O O O O O O Hf O O Hf O O Hf O Hf O O O Hf Hf O Hf O O O O O O O O Hf Hf O Al Al O Ce O O Al Al O O O O O O O Al Al O O Ce O", "tags": "100111011010110110000010100110101110001000001010011100100010110000110111221221111112122221112211212222122111121212221111221121111111212112222121111111111111111111111", "positions_angstrom": [[7.973, 10.226, 12.132], [8.244, 7.063, 5.227], [1.873, 1.411, 7.046], [2.605, 5.072, 14.118], [5.875, 3.598, 13.161], [2.415, 6.433, 10.283], [1.326, 9.439, 7.316], [7.986, 6.315, 10.903], [9.833, 2.617, 9.691], [7.905, 9.722, 8.523], [7.276, 5.071, 11.678], [9.821, 8.393, 6.506], [4.449, 0.764, 13.711], [1.779, 1.972, 12.967], [4.308, 3.884, 6.436], [0.424, 3.082, 10.778], [5.568, 3.393, 10.402], [9.495, 9.501, 8.852], [7.973, 9.884, 5.312], [5.726, 4.216, 5.712], [7.394, 2.097, 5.58], [3.8, 10.243, 7.541], [9.824, 1.165, 16.663], [7.485, 3.846, 7.629], [7.571, 6.092, 9.341], [7.238, 3.66, 6.016], [0.405, 1.994, 6.796], [7.996, 3.015, 15.604], [9.564, 6.115, 11.139], [1.698, 5.361, 7.782], [4.658, 9.678, 13.491], [2.68, 9.256, 8.163], [3.054, 3.937, 10.259], [0.412, 1.583, 13.708], [8.873, 1.45, 10.31], [7.784, 0.582, 7.642], [1.443, 4.853, 6.252], [3.001, 4.612, 5.741], [2.219, 5.125, 12.47], [8.394, 4.509, 5.238], [8.338, 4.94, 8.487], [3.43, 1.327, 7.436], [1.965, 6.646, 8.722], [0.536, 7.417, 8.779], [6.928, 9.249, 11.378], [4.382, 4.26, 8.04], [9.031, 4.015, 9.575], [0.031, 8.687, 7.908], [7.431, 8.528, 7.484], [2.388, 9.48, 9.767], [10.544, 10.185, 11.466], [5.499, 9.406, 12.111], [0.649, 3.451, 6.159], [0.347, 5.81, 5.449], [6.943, 9.689, 9.81], [4.195, 2.248, 6.349], [9.213, 5.822, 5.764], [9.158, 5.789, 7.391], [5.845, 4.335, 11.735], [9.852, 1.128, 5.916], [1.103, 5.309, 14.631], [9.508, 2.678, 16.063], [8.248, 0.815, 6.088], [3.086, 7.684, 8.103], [8.273, 8.459, 6.069], [10.147, 2.132, 8.191], [3.136, 5.252, 11.156], [4.281, 3.347, 9.391], [3.798, 1.894, 8.908], [9.236, 0.596, 11.638], [0.533, 7.588, 12.952], [4.665, 5.498, 11.618], [9.512, 0.927, 21.46], [5.588, 9.764, 22.161], [7.031, 9.843, 16.878], [4.314, 2.621, 23.358], [5.788, 6.084, 21.848], [0.712, 2.45, 19.891], [9.895, 7.815, 21.058], [1.967, 4.256, 19.488], [4.328, 1.042, 18.039], [4.959, 7.792, 17.221], [1.703, 1.094, 17.838], [3.208, 7.647, 23.105], [10.386, 9.261, 17.432], [1.42, 4.297, 21.665], [5.682, 2.551, 21.818], [8.142, 0.884, 22.996], [0.75, 6.293, 21.648], [8.609, 8.035, 15.103], [3.324, 9.766, 16.398], [5.171, 9.812, 17.736], [2.968, 4.3, 22.968], [3.769, 9.602, 23.553], [9.15, 3.662, 21.15], [7.591, 6.744, 20.812], [0.349, 2.495, 21.925], [2.851, 0.692, 19.516], [6.387, 8.033, 22.65], [7.236, 5.872, 23.346], [4.174, 4.204, 21.322], [6.702, 4.27, 21.441], [9.966, 3.635, 17.28], [9.102, 9.405, 22.958], [1.513, 8.242, 22.195], [6.346, 3.973, 15.092], [7.778, 7.687, 17.834], [1.421, 10.439, 16.111], [10.272, 1.067, 18.674], [8.363, 7.506, 22.52], [6.218, 2.395, 19.777], [9.51, 2.554, 23.478], [10.218, 6.479, 16.831], [1.837, 2.63, 23.53], [1.938, 6.056, 23.409], [1.492, 0.638, 21.99], [0.981, 10.182, 19.704], [3.758, 7.319, 19.244], [8.718, 10.159, 19.214], [3.573, 6.257, 14.592], [10.599, 9.734, 21.397], [4.241, 7.674, 21.447], [9.153, 5.427, 13.796], [7.77, 3.659, 19.678], [6.525, -0.059, 23.736], [6.845, 7.777, 15.831], [3.625, 9.307, 19.245], [3.217, 2.665, 19.378], [0.568, 0.113, 14.336], [3.43, 7.879, 15.711], [3.418, 2.676, 17.148], [2.452, 7.314, 17.664], [8.274, 4.198, 22.843], [5.503, 6.306, 19.543], [6.805, 0.823, 21.432], [10.654, 5.308, 19.466], [5.147, 3.273, 16.445], [7.035, 2.637, 23.326], [9.666, 5.93, 22.856], [4.191, 0.825, 21.482], [4.393, 5.912, 23.367], [10.22, 6.893, 14.638], [3.067, 1.02, 23.129], [2.443, 6.184, 20.232], [9.789, 5.225, 17.944], [8.561, 9.271, 17.691], [8.457, 2.008, 18.955], [10.254, 4.482, 12.356], [7.408, 7.709, 11.466], [8.021, 5.203, 18.465], [7.25, 0.749, 19.617], [7.183, 6.667, 19.097], [1.347, 8.236, 15.58], [9.573, 1.723, 12.773], [3.196, 8.944, 13.443], [2.429, 4.352, 17.605], [2.559, 1.625, 15.599], [3.415, 3.703, 14.337], [6.562, 5.866, 15.51], [0.818, 7.746, 17.23], [3.21, 1.986, 13.99], [5.348, 8.77, 14.731], [6.094, 9.887, 19.557], [1.626, 8.852, 11.743], [10.508, 2.769, 14.772]]}, "run_times": ["melt and quench of 2 cells with the learned potential PET-MAD, 64 runs (165 atoms): 2,062 to 5,563 s each on 4 vCPUs (AMD EPYC, Intel Xeon).", "r²SCAN relaxation, 128 runs (165 atoms): 349 to 7,947 s each on 16 vCPUs (AMD EPYC, Intel Xeon).", "HSE06 single point, 4 runs (165 atoms): 695 to 924 s each on 16 vCPUs (AMD EPYC)."]}